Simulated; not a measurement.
{"material": "amorphous Al₀.₇Si₀.₃O₁.₆₅ on InP", "family": "amorphous insulators on silicon, germanium and other cubic channels", "design": {"channel": "InP", "host": "Al", "guest": "Si", "share": 0.3, "nitrogen": 0}, "what": "one periodic stack of amorphous Al₀.₇Si₀.₃O₁.₆₅ and InP(001), with two interfaces", "formula": "Al44In48O116P40Si19", "method": "A stack is periodic, with two abrupt interfaces on InP(001), and has no native oxide, interlayer, hydrogen or fixed charge. Both of the channel's faces end in In. The insulator has just enough extra anions to take the electrons of the faces' cut bonds. The insulator was melted and quenched between the faces by the learned potential PET-MAD, with every mass set to 25 u, under restraints that keep the channel whole, its back bonds free of anions, the anions apart and the film unpolarised. Then r²SCAN relaxed it for up to about eight steps at one k-point, with the channel's inner planes held, and lined up the two sides by the potentials at their atoms. The insulator's edges are medians over 6 cells of the glass alone, which PET-MAD quenched and r²SCAN relaxed. They are from PBE0 with 1/ε∞ of exact exchange, in one snapshot of PET-MAD's zero-point and 300 K vibrations. The channel's edges are HSE06's at r²SCAN's lattice, with the valence edge raised as spin–orbit coupling raises r²SCAN's. The code is our DFT code, but for the channel's lattice and spin–orbit shift and the glass's ε∞, which are VASP's.", "check_against_measurements": {"summary": "This method failed its check, against internal photoemission from one group on 12 channels and photoemission from seven groups on silicon. Between channels, a change in the insulator's conduction edge over the channel's valence edge was 0.68 eV off (root mean square), where 0.5 was allowed and predicting no change gives 0.70. A change of insulator was 0.69 eV off for electrons, against 0.64, and 0.87 for holes, against 0.92. Without silica, both were about twice as far off as predicting no change. Against internal photoemission, the conduction edges of insulators other than silica lay 0.5 eV too low on silicon, on average, and 0.5 eV too high on germanium. Barriers for holes were 0.7 eV too high on average, and Al₂O₃'s and HfO₂'s on silicon 0.9 to 2.3 eV too high. Nine of the alloy channels weren't compared, SiGe among them. The channel's gap, which the barrier for electrons subtracts, is unchecked, as are the density, the permittivity and the bonds.", "properties": {}}, "caveats": ["The potential feels no long-range field, and it sets where the ions near the interface end up, and so the interface's dipole. Melting eight pairs again in r²SCAN moved their mean barriers by up to 0.7 eV, and the standard errors leave that out.", "A stack has a gap if r²SCAN gives it over 0.3 eV at its one k-point. The others are averaged in, and the mean is unsound if they are the majority.", "By our own rule, a cell is partly crystallised if its cations' strongest Bragg peak is over half a perfect crystal's. Glassy ones have 0.15 to 0.4 of it, and some lie between.", "The hybrid's gaps of these glasses can miss those of real films by about 2 eV either way. Silica's is 9.9 eV against a measured 8.9 (Afanas'ev and Stesmans, 2000)."], "against_photoemission": "This very pair wasn't compared. In the check's Al₂O₃ on InP, the insulator's conduction edge over the channel's valence edge is within 0.1 eV of one group's measured value, and the barrier for holes is 1.08 eV above what follows from that group's gap of the insulator. This design may miss by another amount.", "this_stack": {"electron_barrier_ev": 3.353, "hole_barrier_ev": 3.184, "r2scan_gap_at_one_k_point_ev": 1.667}, "mean_of_all_stacks": {"electron_barrier_ev": 3.497, "hole_barrier_ev": 3.041, "percent_with_a_gap": 100.0}, "partly_crystallised": false, "strongest_bragg_peak_of_the_cations": 0.16, "mean_atom_of_the_channel_faces": {"bonds_to_insulator_anions": 2.562, "bonds_to_insulator_cations": 0.625, "bonds_along_the_face": 0.0, "share_with_under_four_bonds": 0.062}, "largest_force_left_ev_angstrom": 0.18, "quench_ps": 14.1, "structure_from_learned_potential": {"lattice_angstrom": [[11.81, 0.0, 0.0], [0.0, 11.81, 0.0], [0.0, 0.0, 33.983]], "sites_fractional": [["In", 0.0249, 0.0285, 0.4175], ["In", 0.2282, 0.2655, 0.4324], ["In", 0.0146, 0.5217, 0.4259], ["In", 0.2489, 0.7549, 0.4419], ["In", 0.4962, 0.032, 0.4376], ["In", 0.7817, 0.2871, 0.437], ["In", 0.4644, 0.4755, 0.4374], ["In", 0.7912, 0.7883, 0.4238], ["P", 0.1241, 0.3856, 0.3834], ["P", 0.3713, 0.1442, 0.3918], ["P", 0.143, 0.8753, 0.3894], ["P", 0.3788, 0.6337, 0.3947], ["P", 0.6232, 0.3806, 0.3946], ["P", 0.8753, 0.146, 0.3867], ["P", 0.627, 0.8943, 0.3959], ["P", 0.8744, 0.63, 0.3854], ["In", 0.0044, 0.2563, 0.3434], ["In", 0.2615, 0.0081, 0.347], ["In", 0.0091, 0.7573, 0.346], ["In", 0.2611, 0.5117, 0.3471], ["In", 0.5064, 0.2568, 0.3481], ["In", 0.7537, 0.0086, 0.3474], ["In", 0.5063, 0.7544, 0.3503], ["In", 0.7435, 0.4973, 0.3473], ["P", 0.125, 0.125, 0.3041], ["P", 0.375, 0.375, 0.3041], ["P", 0.125, 0.625, 0.3041], ["P", 0.375, 0.875, 0.3041], ["P", 0.625, 0.125, 0.3041], ["P", 0.875, 0.375, 0.3041], ["P", 0.625, 0.625, 0.3041], ["P", 0.875, 0.875, 0.3041], ["In", 0.0, 0.0, 0.2606], ["In", 0.25, 0.25, 0.2606], ["In", 0.0, 0.5, 0.2606], ["In", 0.25, 0.75, 0.2606], ["In", 0.5, 0.0, 0.2606], ["In", 0.75, 0.25, 0.2606], ["In", 0.5, 0.5, 0.2606], ["In", 0.75, 0.75, 0.2606], ["P", 0.125, 0.375, 0.2172], ["P", 0.375, 0.125, 0.2172], ["P", 0.125, 0.875, 0.2172], ["P", 0.375, 0.625, 0.2172], ["P", 0.625, 0.375, 0.2172], ["P", 0.875, 0.125, 0.2172], ["P", 0.625, 0.875, 0.2172], ["P", 0.875, 0.625, 0.2172], ["In", 0.0, 0.25, 0.1738], ["In", 0.25, 0.0, 0.1738], ["In", 0.0, 0.75, 0.1738], ["In", 0.25, 0.5, 0.1738], ["In", 0.5, 0.25, 0.1738], ["In", 0.75, 0.0, 0.1738], ["In", 0.5, 0.75, 0.1738], ["In", 0.75, 0.5, 0.1738], ["P", 0.125, 0.125, 0.1303], ["P", 0.375, 0.375, 0.1303], ["P", 0.125, 0.625, 0.1303], ["P", 0.375, 0.875, 0.1303], ["P", 0.625, 0.125, 0.1303], ["P", 0.875, 0.375, 0.1303], ["P", 0.625, 0.625, 0.1303], ["P", 0.875, 0.875, 0.1303], ["In", 0.0051, 0.993, 0.0851], ["In", 0.2603, 0.2404, 0.0861], ["In", 0.0037, 0.4976, 0.087], ["In", 0.2482, 0.7539, 0.0874], ["In", 0.5024, 0.9977, 0.0838], ["In", 0.757, 0.2403, 0.0861], ["In", 0.5037, 0.4941, 0.0886], ["In", 0.7552, 0.7456, 0.0879], ["P", 0.1296, 0.3632, 0.0453], ["P", 0.3881, 0.1321, 0.0363], ["P", 0.1343, 0.8712, 0.0393], ["P", 0.3764, 0.6223, 0.0474], ["P", 0.6257, 0.3709, 0.0455], ["P", 0.8861, 0.1202, 0.0428], ["P", 0.6301, 0.8613, 0.0426], ["P", 0.8921, 0.6379, 0.0437], ["In", 0.0184, 0.2576, 0.9926], ["In", 0.2513, 0.0114, 0.9963], ["In", 0.0221, 0.7454, 0.9888], ["In", 0.2367, 0.5099, 0.0088], ["In", 0.5388, 0.2458, 0.9904], ["In", 0.7632, 0.9909, 0.002], ["In", 0.5138, 0.7172, 0.0029], ["In", 0.783, 0.4824, 0.0137], ["Al", 0.771, 0.8522, 0.8375], ["O", 0.656, 0.9409, 0.8405], ["O", 0.8699, 0.5791, 0.6988], ["O", 0.2729, 0.7196, 0.5764], ["Al", 0.1952, 0.8798, 0.914], ["O", 0.1489, 0.5251, 0.6088], ["O", 0.1517, 0.6053, 0.4545], ["O", 0.8828, 0.4283, 0.4563], ["O", 0.4486, 0.3622, 0.9468], ["O", 0.2241, 0.3194, 0.9098], ["O", 0.0954, 0.857, 0.8498], ["O", 0.6186, 0.2325, 0.6155], ["Al", 0.6078, 0.9308, 0.5528], ["O", 0.0358, 0.1807, 0.7], ["Si", 0.4924, 0.836, 0.7614], ["O", 0.6769, 0.8587, 0.5883], ["O", 0.1359, 0.9056, 0.5838], ["O", 0.9185, 0.2536, 0.4962], ["Al", 0.1111, 0.176, 0.5773], ["O", 0.3423, 0.9163, 0.6114], ["O", 0.9021, 0.8217, 0.5196], ["Al", 0.9949, 0.0217, 0.9528], ["Al", 0.55, 0.099, 0.6241], ["Al", 0.999, 0.9555, 0.6146], ["O", 0.4362, 0.9484, 0.7454], ["O", 0.9195, 0.0691, 0.8595], ["O", 0.6967, 0.5127, 0.5403], ["Si", 0.3425, 0.197, 0.6668], ["Al", 0.1063, 0.1041, 0.6629], ["Si", 0.2365, 0.4658, 0.7599], ["Al", 0.4987, 0.4743, 0.8499], ["O", 0.5261, 0.1242, 0.8316], ["O", 0.7488, 0.4224, 0.6707], ["Al", 0.2247, 0.8036, 0.8377], ["Al", 0.0049, 0.1376, 0.4929], ["O", 0.3047, 0.852, 0.8778], ["Al", 0.2904, 0.6932, 0.7731], ["Si", 0.1251, 0.8287, 0.6794], ["O", 0.5166, 0.858, 0.5203], ["Al", 0.8287, 0.8192, 0.9287], ["O", 0.0169, 0.3918, 0.6642], ["Al", 0.3331, 0.4131, 0.9196], ["O", 0.08, 0.9536, 0.663], ["O", 0.2332, 0.8289, 0.7859], ["O", 0.3607, 0.4742, 0.8714], ["Al", 0.6309, 0.0222, 0.9329], ["O", 0.1411, 0.5194, 0.8909], ["Al", 0.4522, 0.3471, 0.7307], ["Al", 0.7939, 0.8365, 0.6149], ["O", 0.6162, 0.0917, 0.9767], ["O", 0.8649, 0.856, 0.8788], ["O", 0.2421, 0.1091, 0.5698], ["O", 0.8333, 0.6611, 0.5698], ["O", 0.82, 0.3538, 0.8206], ["Al", 0.3674, 0.0757, 0.7469], ["O", 0.7004, 0.1564, 0.4615], ["O", 0.8073, 0.1938, 0.6716], ["O", 0.91, 0.4938, 0.6129], ["O", 0.7964, 0.4993, 0.9488], ["Al", 0.4284, 0.8588, 0.9088], ["O", 0.9167, 0.6915, 0.9373], ["Al", 0.8078, 0.3456, 0.945], ["O", 0.5126, 0.7436, 0.8799], ["Si", 0.5431, 0.2332, 0.8022], ["Al", 0.7292, 0.7484, 0.7665], ["O", 0.9229, 0.8923, 0.9678], ["Al", 0.5721, 0.4472, 0.9403], ["Si", 0.1013, 0.375, 0.9022], ["O", 0.5351, 0.3886, 0.5639], ["O", 0.1527, 0.7494, 0.9325], ["O", 0.1945, 0.7732, 0.6438], ["O", 0.7174, 0.9099, 0.9451], ["O", 0.5727, 0.5174, 0.8937], ["O", 0.0599, 0.0913, 0.5369], ["O", 0.3063, 0.4063, 0.4598], ["O", 0.0846, 0.4053, 0.4846], ["O", 0.8714, 0.5305, 0.879], ["O", 0.5166, 0.3468, 0.8256], ["O", 0.9488, 0.8206, 0.4452], ["O", 0.2498, 0.5513, 0.5298], ["O", 0.8019, 0.7495, 0.6557], ["Al", 0.2049, 0.4928, 0.4851], ["Si", 0.9777, 0.8839, 0.487], ["O", 0.2355, 0.0434, 0.7676], ["O", 0.6857, 0.1038, 0.8914], ["Al", 0.8915, 0.3901, 0.8617], ["O", 0.0534, 0.6812, 0.5487], ["O", 0.922, 0.4575, 0.5352], ["O", 0.9377, 0.014, 0.4747], ["O", 0.8279, 0.8745, 0.792], ["O", 0.184, 0.3739, 0.7299], ["Si", 0.9347, 0.7393, 0.557], ["O", 0.7557, 0.3598, 0.5924], ["O", 0.6619, 0.2271, 0.5353], ["Si", 0.8323, 0.597, 0.9173], ["O", 0.4306, 0.7011, 0.7498], ["O", 0.0148, 0.7518, 0.6862], ["Al", 0.7703, 0.0415, 0.6684], ["Al", 0.8959, 0.9155, 0.7498], ["O", 0.0974, 0.5862, 0.981], ["Al", 0.7157, 0.4865, 0.7205], ["O", 0.2628, 0.6599, 0.8267], ["Al", 0.9909, 0.944, 0.8686], ["O", 0.3188, 0.9525, 0.5318], ["Si", 0.5935, 0.0411, 0.8607], ["O", 0.882, 0.1109, 0.9416], ["O", 0.5093, 0.1051, 0.4913], ["Al", 0.577, 0.6673, 0.9192], ["O", 0.5685, 0.4416, 0.7293], ["O", 0.6947, 0.0118, 0.5221], ["O", 0.403, 0.1426, 0.628], ["O", 0.074, 0.3122, 0.5806], ["O", 0.2046, 0.8601, 0.7159], ["Si", 0.6398, 0.3056, 0.5726], ["O", 0.3257, 0.1013, 0.6991], ["O", 0.4959, 0.7803, 0.9474], ["O", 0.0332, 0.3489, 0.863], ["Al", 0.5519, 0.7218, 0.8315], ["Al", 0.3662, 0.0367, 0.5824], ["O", 0.0245, 0.3644, 0.9412], ["O", 0.6205, 0.8312, 0.7483], ["O", 0.9369, 0.8313, 0.5938], ["O", 0.6287, 0.0391, 0.6602], ["Si", 0.7927, 0.2982, 0.7794], ["O", 0.5174, 0.0359, 0.5781], ["O", 0.2071, 0.4428, 0.8053], ["O", 0.3366, 0.745, 0.4982], ["O", 0.6661, 0.2357, 0.7823], ["O", 0.5166, 0.5805, 0.8128], ["Si", 0.173, 0.927, 0.7575], ["Al", 0.8403, 0.1435, 0.8928], ["O", 0.8306, 0.294, 0.8972], ["O", 0.6589, 0.3317, 0.9512], ["Al", 0.1115, 0.313, 0.6925], ["O", 0.7276, 0.6929, 0.9134], ["O", 0.8464, 0.7765, 0.7317], ["O", 0.5161, 0.9877, 0.8988], ["O", 0.4513, 0.2143, 0.7633], ["O", 0.6987, 0.7274, 0.8199], ["O", 0.0385, 0.9358, 0.7575], ["O", 0.2043, 0.2269, 0.6582], ["Si", 0.2419, 0.8308, 0.6039], ["Al", 0.359, 0.6537, 0.5387], ["Al", 0.1641, 0.6043, 0.9347], ["O", 0.487, 0.6044, 0.5512], ["Al", 0.8937, 0.1627, 0.716], ["O", 0.0426, 0.102, 0.6161], ["Si", 0.6427, 0.1247, 0.5034], ["O", 0.8776, 0.2018, 0.7635], ["Al", 0.5207, 0.5668, 0.7587], ["Al", 0.8203, 0.5099, 0.5685], ["O", 0.7968, 0.3934, 0.746], ["Si", 0.8823, 0.7143, 0.6908], ["O", 0.0736, 0.9686, 0.9131], ["Al", 0.0462, 0.4252, 0.6102], ["O", 0.8486, 0.0172, 0.7139], ["Si", 0.3946, 0.8737, 0.5021], ["O", 0.3079, 0.9336, 0.9443], ["O", 0.6705, 0.6127, 0.7473], ["Si", 0.9516, 0.3873, 0.4976], ["O", 0.097, 0.0973, 0.9801], ["O", 0.1107, 0.1494, 0.455], ["O", 0.4681, 0.8214, 0.8079], ["O", 0.5347, 0.4781, 0.4898], ["Si", 0.5639, 0.5015, 0.5354], ["O", 0.856, 0.3291, 0.9934], ["O", 0.5747, 0.5809, 0.9651], ["O", 0.3784, 0.4584, 0.755], ["O", 0.853, 0.9733, 0.6331], ["Al", 0.7367, 0.2988, 0.6419], ["Al", 0.235, 0.5222, 0.8467], ["O", 0.4104, 0.3031, 0.6844], ["Al", 0.8898, 0.4759, 0.663], ["O", 0.1114, 0.8953, 0.498], ["Al", 0.1629, 0.6083, 0.5694], ["Al", 0.1702, 0.9823, 0.5383], ["O", 0.3777, 0.9078, 0.4558], ["O", 0.2902, 0.53, 0.949], ["O", 0.2103, 0.5959, 0.7481]]}, "structure_after_r2scan": {"lattice_angstrom": [[11.81, 0.0, 0.0], [0.0, 11.81, 0.0], [0.0, 0.0, 33.983]], "sites_fractional": [["In", 0.0197, 0.0174, 0.4205], ["In", 0.2225, 0.2567, 0.4332], ["In", 0.0105, 0.5182, 0.4276], ["In", 0.2504, 0.7461, 0.4417], ["In", 0.4878, 0.0231, 0.4388], ["In", 0.7819, 0.2763, 0.4392], ["In", 0.4608, 0.4664, 0.4403], ["In", 0.7852, 0.7831, 0.4248], ["P", 0.1195, 0.3815, 0.3849], ["P", 0.3683, 0.1402, 0.3926], ["P", 0.1426, 0.8712, 0.3903], ["P", 0.3798, 0.6261, 0.3956], ["P", 0.6222, 0.3766, 0.3972], ["P", 0.8744, 0.1391, 0.3884], ["P", 0.6218, 0.8911, 0.3963], ["P", 0.8729, 0.628, 0.3861], ["In", 0.0007, 0.2523, 0.3441], ["In", 0.2583, 0.0053, 0.3473], ["In", 0.0074, 0.7561, 0.3465], ["In", 0.2577, 0.5074, 0.348], ["In", 0.5048, 0.2551, 0.3491], ["In", 0.7504, 0.005, 0.3478], ["In", 0.5031, 0.7508, 0.3504], ["In", 0.7406, 0.4944, 0.3482], ["P", 0.125, 0.125, 0.3041], ["P", 0.375, 0.375, 0.3041], ["P", 0.125, 0.625, 0.3041], ["P", 0.375, 0.875, 0.3041], ["P", 0.625, 0.125, 0.3041], ["P", 0.875, 0.375, 0.3041], ["P", 0.625, 0.625, 0.3041], ["P", 0.875, 0.875, 0.3041], ["In", 0.0, 0.0, 0.2606], ["In", 0.25, 0.25, 0.2606], ["In", 0.0, 0.5, 0.2606], ["In", 0.25, 0.75, 0.2606], ["In", 0.5, 0.0, 0.2606], ["In", 0.75, 0.25, 0.2606], ["In", 0.5, 0.5, 0.2606], ["In", 0.75, 0.75, 0.2606], ["P", 0.125, 0.375, 0.2172], ["P", 0.375, 0.125, 0.2172], ["P", 0.125, 0.875, 0.2172], ["P", 0.375, 0.625, 0.2172], ["P", 0.625, 0.375, 0.2172], ["P", 0.875, 0.125, 0.2172], ["P", 0.625, 0.875, 0.2172], ["P", 0.875, 0.625, 0.2172], ["In", 0.0, 0.25, 0.1738], ["In", 0.25, 0.0, 0.1738], ["In", 0.0, 0.75, 0.1738], ["In", 0.25, 0.5, 0.1738], ["In", 0.5, 0.25, 0.1738], ["In", 0.75, 0.0, 0.1738], ["In", 0.5, 0.75, 0.1738], ["In", 0.75, 0.5, 0.1738], ["P", 0.125, 0.125, 0.1303], ["P", 0.375, 0.375, 0.1303], ["P", 0.125, 0.625, 0.1303], ["P", 0.375, 0.875, 0.1303], ["P", 0.625, 0.125, 0.1303], ["P", 0.875, 0.375, 0.1303], ["P", 0.625, 0.625, 0.1303], ["P", 0.875, 0.875, 0.1303], ["In", 0.0026, 0.9941, 0.085], ["In", 0.2577, 0.2415, 0.0861], ["In", 0.0012, 0.4997, 0.0868], ["In", 0.2444, 0.7566, 0.0873], ["In", 0.4999, 0.9982, 0.0835], ["In", 0.7524, 0.2445, 0.0862], ["In", 0.499, 0.4984, 0.0891], ["In", 0.7513, 0.7494, 0.0878], ["P", 0.1247, 0.3629, 0.0456], ["P", 0.3774, 0.127, 0.036], ["P", 0.1247, 0.8681, 0.039], ["P", 0.3692, 0.6227, 0.0477], ["P", 0.6144, 0.3698, 0.0465], ["P", 0.8784, 0.1202, 0.0439], ["P", 0.6265, 0.8635, 0.0418], ["P", 0.885, 0.6376, 0.044], ["In", 0.0032, 0.2565, 0.9961], ["In", 0.236, 0.0083, 0.9951], ["In", 0.0082, 0.7418, 0.9884], ["In", 0.2303, 0.51, 0.0086], ["In", 0.5234, 0.2424, 0.9919], ["In", 0.7556, 0.9961, 0.9997], ["In", 0.5063, 0.7191, 0.0037], ["In", 0.7689, 0.485, 0.0152], ["Al", 0.7501, 0.8436, 0.838], ["O", 0.6345, 0.9298, 0.8436], ["O", 0.8467, 0.5684, 0.7012], ["O", 0.2573, 0.7081, 0.5779], ["Al", 0.1722, 0.876, 0.9114], ["O", 0.1279, 0.518, 0.6091], ["O", 0.1503, 0.5989, 0.4554], ["O", 0.8771, 0.4259, 0.4577], ["O", 0.4305, 0.3592, 0.9487], ["O", 0.2045, 0.3173, 0.9138], ["O", 0.0841, 0.8544, 0.8558], ["O", 0.6021, 0.2226, 0.6176], ["Al", 0.5997, 0.9244, 0.5537], ["O", 0.0285, 0.1672, 0.701], ["Si", 0.4665, 0.8296, 0.7617], ["O", 0.6706, 0.8502, 0.5881], ["O", 0.1256, 0.8953, 0.5859], ["O", 0.9105, 0.2488, 0.4961], ["Al", 0.1033, 0.1671, 0.5813], ["O", 0.3308, 0.9012, 0.6137], ["O", 0.8905, 0.8134, 0.5198], ["Al", 0.9769, 0.0184, 0.9548], ["Al", 0.5376, 0.0869, 0.626], ["Al", 0.991, 0.9441, 0.6165], ["O", 0.4078, 0.9407, 0.7451], ["O", 0.8982, 0.064, 0.8625], ["O", 0.6791, 0.5026, 0.5429], ["Si", 0.3249, 0.1869, 0.6672], ["Al", 0.1092, 0.0874, 0.6668], ["Si", 0.2168, 0.4552, 0.7608], ["Al", 0.4788, 0.4665, 0.8501], ["O", 0.5081, 0.1152, 0.832], ["O", 0.7365, 0.4016, 0.6763], ["Al", 0.2072, 0.793, 0.8393], ["Al", 0.9996, 0.1333, 0.4953], ["O", 0.2883, 0.8411, 0.8783], ["Al", 0.2658, 0.6838, 0.7736], ["Si", 0.1077, 0.8123, 0.6814], ["O", 0.5098, 0.851, 0.5214], ["Al", 0.81, 0.8125, 0.9287], ["O", 0.0009, 0.3834, 0.6664], ["Al", 0.3167, 0.4095, 0.9207], ["O", 0.0666, 0.9383, 0.6659], ["O", 0.2086, 0.8187, 0.7882], ["O", 0.3406, 0.464, 0.8715], ["Al", 0.609, 0.0134, 0.9341], ["O", 0.1227, 0.5144, 0.8924], ["Al", 0.4337, 0.3383, 0.7323], ["Al", 0.7863, 0.8231, 0.6145], ["O", 0.6007, 0.0873, 0.9774], ["O", 0.8475, 0.8477, 0.8785], ["O", 0.234, 0.0981, 0.5725], ["O", 0.8217, 0.6519, 0.57], ["O", 0.8047, 0.3123, 0.8257], ["Al", 0.3382, 0.0676, 0.7467], ["O", 0.6825, 0.1569, 0.4631], ["O", 0.7992, 0.1793, 0.6694], ["O", 0.8903, 0.4841, 0.6158], ["O", 0.778, 0.4966, 0.9504], ["Al", 0.4069, 0.8538, 0.9102], ["O", 0.8976, 0.6849, 0.9371], ["Al", 0.7909, 0.343, 0.9482], ["O", 0.4904, 0.7353, 0.8805], ["Si", 0.521, 0.2239, 0.8023], ["Al", 0.7028, 0.7422, 0.7663], ["O", 0.9056, 0.8867, 0.9688], ["Al", 0.5547, 0.4435, 0.9415], ["Si", 0.082, 0.3717, 0.9052], ["O", 0.5163, 0.384, 0.5685], ["O", 0.1323, 0.7476, 0.9333], ["O", 0.1794, 0.7596, 0.6458], ["O", 0.6997, 0.9034, 0.945], ["O", 0.5519, 0.5098, 0.8943], ["O", 0.0525, 0.0873, 0.5397], ["O", 0.3, 0.3976, 0.4604], ["O", 0.0766, 0.4031, 0.4875], ["O", 0.8469, 0.5186, 0.8794], ["O", 0.4962, 0.3377, 0.8261], ["O", 0.9432, 0.8242, 0.4457], ["O", 0.2425, 0.5405, 0.5316], ["O", 0.788, 0.7376, 0.6558], ["Al", 0.2006, 0.4851, 0.486], ["Si", 0.9679, 0.8814, 0.489], ["O", 0.2094, 0.0328, 0.7684], ["O", 0.6642, 0.0974, 0.8928], ["Al", 0.8713, 0.3761, 0.8639], ["O", 0.0407, 0.6686, 0.5468], ["O", 0.9068, 0.4465, 0.5375], ["O", 0.9281, 0.012, 0.4779], ["O", 0.8045, 0.871, 0.7925], ["O", 0.1683, 0.3613, 0.7308], ["Si", 0.9241, 0.729, 0.5566], ["O", 0.738, 0.3512, 0.5949], ["O", 0.6391, 0.2238, 0.537], ["Si", 0.8124, 0.5905, 0.9173], ["O", 0.4056, 0.6944, 0.7505], ["O", 0.997, 0.7357, 0.6884], ["Al", 0.7597, 0.0282, 0.6679], ["Al", 0.8742, 0.9051, 0.7503], ["O", 0.0873, 0.5833, 0.9822], ["Al", 0.6952, 0.4813, 0.7234], ["O", 0.2405, 0.6495, 0.8275], ["Al", 0.9708, 0.94, 0.8708], ["O", 0.3098, 0.9409, 0.5344], ["Si", 0.5732, 0.0335, 0.8621], ["O", 0.8561, 0.0997, 0.945], ["O", 0.4953, 0.0941, 0.493], ["Al", 0.557, 0.6628, 0.9197], ["O", 0.5481, 0.4339, 0.7304], ["O", 0.6845, 0.0108, 0.5242], ["O", 0.3906, 0.1253, 0.6312], ["O", 0.0569, 0.301, 0.5838], ["O", 0.1854, 0.8419, 0.7187], ["Si", 0.6209, 0.2992, 0.5753], ["O", 0.284, 0.0901, 0.6984], ["O", 0.4802, 0.7793, 0.9483], ["O", 0.015, 0.3428, 0.8659], ["Al", 0.5287, 0.715, 0.832], ["Al", 0.3559, 0.0205, 0.584], ["O", 0.0042, 0.361, 0.944], ["O", 0.5957, 0.8291, 0.7495], ["O", 0.9302, 0.8185, 0.5942], ["O", 0.6176, 0.0263, 0.6614], ["Si", 0.769, 0.293, 0.7812], ["O", 0.5063, 0.0237, 0.5801], ["O", 0.1871, 0.4317, 0.8062], ["O", 0.3312, 0.7347, 0.5005], ["O", 0.6426, 0.2287, 0.7812], ["O", 0.494, 0.5732, 0.8132], ["Si", 0.1504, 0.9144, 0.7589], ["Al", 0.8168, 0.1368, 0.8956], ["O", 0.8135, 0.286, 0.9016], ["O", 0.6417, 0.3289, 0.9536], ["Al", 0.0981, 0.3018, 0.6925], ["O", 0.7082, 0.6867, 0.9132], ["O", 0.8226, 0.7683, 0.7321], ["O", 0.4941, 0.9826, 0.9], ["O", 0.4264, 0.2043, 0.7643], ["O", 0.6756, 0.7206, 0.8198], ["O", 0.0162, 0.921, 0.7591], ["O", 0.1917, 0.2258, 0.6565], ["Si", 0.2288, 0.8176, 0.6061], ["Al", 0.3498, 0.644, 0.5414], ["Al", 0.1499, 0.6027, 0.9353], ["O", 0.4748, 0.6024, 0.5607], ["Al", 0.8834, 0.1522, 0.7139], ["O", 0.0417, 0.0878, 0.62], ["Si", 0.6274, 0.1206, 0.505], ["O", 0.8534, 0.211, 0.7574], ["Al", 0.4967, 0.5598, 0.7587], ["Al", 0.8051, 0.5005, 0.5703], ["O", 0.7672, 0.412, 0.7592], ["Si", 0.863, 0.7031, 0.6923], ["O", 0.0529, 0.968, 0.9149], ["Al", 0.0276, 0.4163, 0.6119], ["O", 0.8343, 0.0081, 0.7143], ["Si", 0.3864, 0.8642, 0.5041], ["O", 0.2866, 0.9294, 0.9429], ["O", 0.6423, 0.611, 0.7463], ["Si", 0.943, 0.3831, 0.499], ["O", 0.0796, 0.0946, 0.9815], ["O", 0.1045, 0.1432, 0.4572], ["O", 0.4444, 0.8149, 0.8085], ["O", 0.498, 0.4906, 0.4966], ["Si", 0.5448, 0.4993, 0.5412], ["O", 0.8403, 0.3293, 0.9965], ["O", 0.5572, 0.5787, 0.9656], ["O", 0.3586, 0.4506, 0.7559], ["O", 0.8445, 0.9593, 0.6337], ["Al", 0.7229, 0.286, 0.6434], ["Al", 0.2143, 0.5116, 0.8474], ["O", 0.3972, 0.2851, 0.687], ["Al", 0.8724, 0.4641, 0.666], ["O", 0.1005, 0.8921, 0.5009], ["Al", 0.1492, 0.5971, 0.5691], ["Al", 0.1611, 0.9759, 0.5408], ["O", 0.3684, 0.8989, 0.4578], ["O", 0.2784, 0.5314, 0.9484], ["O", 0.1868, 0.5848, 0.7492]]}, "definitions": "The barrier for holes is the channel's valence edge less the insulator's, and that for electrons is the insulator's conduction edge less the channel's. By our own rule, the glass's valence edge passes over one filled level for every 20 anions, which in oxides usually puts it 0.2 to 0.7 eV under the highest, and with nitrogen can put it further. Its conduction edge passes over up to as many empty levels that are spread over fewer than ten atoms.", "run_times": ["r²SCAN and HSE06 on the channel's crystal in our DFT code (8 atoms): 28 s on 16 vCPUs (AMD EPYC).", "melt, quench and vibrations of the glass with PET-MAD, 6 runs (122 atoms): 1,939 to 2,261 s each on 4 vCPUs (AMD EPYC, Intel Xeon).", "r²SCAN relaxation of the glass in our DFT code, 6 runs (122 atoms): 97 to 336 s each on 16 vCPUs (AMD EPYC, Intel Xeon).", "levels of the glass in our DFT code, once with HSE06 and twice with dielectric-dependent PBE0, 6 runs (122 atoms): 254 to 381 s each on 16 vCPUs (Intel Xeon).", "melt and quench of the insulator on the channel with PET-MAD, 10 runs (267 atoms): 795 to 1,652 s each on 16 vCPUs (AMD EPYC, Intel Xeon).", "r²SCAN relaxation of the stack in our DFT code, 10 runs (267 atoms): 190 to 432 s each on 16 vCPUs (AMD EPYC, Intel Xeon)."]}